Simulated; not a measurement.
{"formula": "Sr4ZnAl", "space_group": "P4/mmm", "property": "Bader charges", "method": {"name": "r²SCAN, with Bader's analysis of the density", "program": "our DFT code", "known_error": "In our tests on over 100 crystals, our DFT code's and VASP's mean charges of an element differed by 0.01 e in the median, and by about 0.3 e at most, in perchlorates, where our DFT code's match a calculation with all the electrons."}, "notes": ["Sites are numbered by element in the order of the structure's list, and are given only where an element's atoms differ by 0.05 e or more.", "A Bader charge is not an oxidation state: in a salt it's usually smaller, and in an alloy it also counts how the atoms share the space.", "Our own script averages the atoms' charges, and gives any maximum of the density on a bond between two like atoms of a non-metal or metalloid to those atoms.", "Electrons between the atoms, as in an electride, count as an atom's unless the density has a maximum there."], "structure": {"cell": {"a": 3.97, "c": 14.53}, "sites": [["Sr", "2g", 0, 0, 0.3671], ["Sr", "2h", 0.5, 0.5, 0.1283], ["Zn", "1a", 0, 0, 0], ["Al", "1d", 0.5, 0.5, 0.5]], "relaxed_in": "r²SCAN", "starting_structure": "a calculated one from the Alexandria database"}, "values": {"mean_charges_e": {"Sr": 1.01, "Zn": -2.07, "Al": -1.96}, "charges_of_unlike_sites_e": {"Sr1": 1.09, "Sr2": 0.92}, "mean_basin_volumes_Å3": {"Sr": 30.0, "Zn": 54.7, "Al": 54.2}}, "ground_state": {"method": "r²SCAN", "program": "our DFT code", "energy_above_hull_meV_per_atom": 38, "magnetic_order": "none"}, "run_times": {"this_property": ["Our DFT code, r²SCAN single point with Bader charges (6 atoms, 392 k-points): 18 s on 4 vCPUs (AMD EPYC)."]}}